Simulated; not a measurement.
{"formula": "Bi2MgO4", "space_group": "C2/m", "property": "effective masses", "method": {"name": "r²SCAN without spin–orbit coupling or phonons, as the bare bands' conductivity masses, averaged over each edge's carriers at 300 K", "program": "The DFT code and BoltzTraP2 26.3.1", "known_error": "In our tests against HSE06 with spin–orbit coupling, r²SCAN's mean masses were 8% off for the electrons of 12 semiconductors and 13% off for the holes of nine, which were mostly too light."}, "notes": ["A carrier's mass is the harmonic mean over directions.", "The distance to the next band is the least at one k-point, among the states within 0.1 eV of the edge.", "Spin–orbit coupling on its heavy atoms can change the masses markedly.", "Coordinates of k are in the reciprocal axes of the conventional cell."], "caution": "The crystal's structure or ground state is in some doubt; see the notes after the results.", "structure": {"cell": {"a": 10.306, "b": 3.365, "c": 6.701, "beta": 115.17}, "sites": [["Bi", "4i", 0.2051, 0, 0.2265], ["Mg", "2c", 0, 0, 0.5], ["O", "4i", 0.1679, 0, 0.8056], ["O", "4i", 0.3779, 0, 0.5502]], "relaxed_in": "r²SCAN", "starting_structure": "a calculated one from the Materials Project"}, "values": {"electron_mass_mₑ": 0.48, "electron_masses_by_direction_mₑ": {"at 6° from the normal to the bc plane": 0.33, "along b": 0.4, "at 6° from c": 1.3}, "electron_density_of_states_mass_mₑ": 0.54, "effective_density_of_conduction_states_at_300_K_per_cm3": 1e+19, "conduction_bottom_at": "zone-boundary point k = (1, 0, 0)", "distance_to_the_next_conduction_band_eV": 1.88, "hole_mass_mₑ": 1.7, "hole_masses_by_direction_mₑ": {"at 13° from the normal to the ab plane": 0.93, "at 13° from a": 2.6, "along b": 3.4}, "hole_density_of_states_mass_mₑ": 3.0, "effective_density_of_valence_states_at_300_K_per_cm3": 1.3e+20, "valence_top_at": "near k = (0.58, 0, −0.39)", "distance_to_the_next_valence_band_eV": 0.07}, "ground_state": {"method": "r²SCAN", "program": "dft", "energy_above_hull_meV_per_atom": 49, "magnetic_order": "none"}, "notes_on_the_results": {"notes": ["The remaining notes are on the crystal's structure and ground state.", "The crystal's relaxation began in space group C2/m with 14 atoms in the primitive cell, and ended within 0.03 Å of a smaller cell in that group.", "Another structure of this formula, one built by analogy with a form of MgSb₂O₄, in space group P4_2/mbc, lies 39 meV per atom below the crystal.", "Without spin–orbit coupling, a wide gap in r²SCAN of an oxide of Bi is typically within about 10% of the measured edge of absorption."]}, "run_times": {"this_property": ["r²SCAN single point with band energies, 4 runs (7 atoms, 108 k-points): from 5 s (bands at 1 k-point) to 14 s (bands at 288 k-points) on 4 vCPUs (Intel Xeon), summing to 43 s.", "r²SCAN single point with band energies, 2 runs (7 atoms, 108 k-points, bands at 320 k-points): 6 s each on 16 vCPUs (AMD EPYC).", "BoltzTraP2, band interpolation and Boltzmann transport (7 atoms, 3 bands, 643 irreducible k-points): 10 s on 4 vCPUs (AMD EPYC).", "Together these used 6.7 vCPU-minutes."]}}